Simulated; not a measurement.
{"material": "amorphous Si₆₅Mg₃₅ oxide", "nominal_atomic_percent": {"Mg": 13.21, "O": 62.26, "Si": 24.53}, "how_its_cells_were_made": "The learned potential PET-MAD-S 1.6 cooled 6 melts of about 98 atoms (starting temperature 3400 to 4100 K) at 75 to 90 K/ps, with its pressure corrected to DFT's, to 45% of their starting temperature, and then to 300 K in a few ps. VASP, in r²SCAN+rVV10 without spin, then relaxed each glass's atoms and volume at 0 K. Springs kept the hot anions from pairing. So fast a quench leaves more disorder than a real glass has, and the composition may really crystallise or unmix.", "cell": "Number 3 of 6. One cell's values scatter about the glass's.", "atoms_in_the_cell": {"Mg": 13, "O": 63, "Si": 25}, "structure": {"method": "A learned potential's quench, last relaxed in r²SCAN+rVV10 by our DFT code.", "cubic_cell_side_angstrom": 10.986, "positions_angstrom": {"Mg": [[3.89, 5.02, 7.89], [8.05, 2.72, 4.99], [0.95, 9.92, 2.44], [6.38, 9.69, 5.84], [5.58, 6.02, 10.7], [9.12, 3.19, 8.42], [0.32, 7.11, 1.65], [9.98, 7.31, 8.57], [8.74, 10.55, 3.95], [4.64, 1.96, 6.28], [8.34, 0.44, 9.61], [9.12, 8.19, 0.43], [6.91, 6.39, 7.9]], "O": [[3.38, 7.15, 0.82], [6.72, 10.55, 4.13], [8.81, 5.93, 7.67], [2.06, 5.25, 4.37], [8.59, 3.48, 2.73], [10.66, 2.22, 1.69], [2.64, 2.05, 10.31], [5.69, 9.02, 0.36], [1.63, 8.92, 7.28], [7.86, 2.37, 9.76], [10.94, 10.81, 6.79], [8.42, 10.15, 6.37], [6.11, 10.2, 8.98], [4.03, 3.96, 5.45], [10.49, 9.23, 9.09], [3.06, 1.54, 1.87], [4.14, 8.94, 7.89], [5.64, 5.35, 6.92], [9.83, 6.62, 10.4], [8.9, 3.74, 6.4], [6.58, 3.24, 0.89], [9.16, 7.35, 2.21], [4.38, 1.03, 4.12], [4.0, 9.3, 2.3], [5.63, 0.25, 1.84], [4.02, 4.38, 2.84], [6.51, 4.68, 9.62], [8.72, 6.01, 4.87], [9.21, 1.14, 5.11], [6.7, 2.04, 3.33], [10.03, 10.69, 2.49], [2.99, 6.58, 7.22], [1.23, 5.89, 10.98], [10.38, 4.83, 1.24], [10.93, 6.65, 3.76], [10.02, 0.29, 10.81], [1.29, 0.0, 0.71], [5.28, 0.03, 6.63], [5.93, 5.91, 1.59], [9.07, 1.22, 7.89], [1.74, 8.09, 2.58], [8.97, 8.55, 4.49], [6.29, 3.0, 5.8], [1.87, 0.0, 3.72], [10.87, 4.04, 3.7], [4.17, 6.93, 3.32], [10.47, 4.14, 9.53], [2.35, 2.63, 4.09], [8.07, 9.45, 10.35], [10.95, 5.33, 6.05], [8.25, 1.24, 1.39], [3.76, 5.56, 9.85], [2.31, 7.77, 9.48], [3.78, 10.76, 0.08], [10.04, 8.05, 6.82], [6.02, 5.23, 4.23], [1.23, 10.72, 9.25], [0.02, 8.89, 0.59], [6.45, 7.45, 9.49], [3.73, 3.02, 7.89], [5.24, 2.29, 9.92], [3.77, 0.56, 8.55], [7.22, 8.0, 6.51]], "Si": [[2.8, 7.97, 7.9], [2.67, 6.54, 10.48], [6.56, 3.2, 10.22], [8.71, 8.53, 6.18], [0.57, 9.9, 7.98], [4.76, 10.42, 8.04], [3.29, 7.83, 2.31], [5.8, 0.65, 3.39], [0.28, 10.14, 10.5], [5.12, 5.64, 2.9], [9.33, 7.1, 3.78], [3.1, 4.05, 4.12], [3.82, 2.07, 9.17], [9.84, 0.84, 1.37], [9.31, 5.28, 6.28], [10.18, 3.64, 2.31], [5.62, 4.47, 5.6], [6.57, 8.97, 9.98], [10.67, 5.24, 10.63], [9.47, 0.46, 6.56], [7.47, 2.54, 1.98], [2.64, 0.89, 0.45], [2.82, 1.21, 3.44], [0.49, 5.31, 4.53], [4.78, 10.07, 1.12]]}}, "density": {"method": "The volume that VASP's r²SCAN+rVV10 gave after the learned potential's quench.", "known_error": "It was 4% from the measured density (root mean square) in 45 oxide glasses and dense films.", "g_per_cm3": 2.54}, "thermal_conductivity": {"method": "Calculated by the harmonic theory of Allen and Feldman, in r²SCAN+rVV10 without spin, by our plane-wave PAW DFT code. That relaxed the cell's atoms again at its volume, to 0.003 eV/Å, and found its force constants by perturbation theory, at 500 eV and Γ. They were interpolated to 4×4×4 wavevectors, with the long-ranged forces of the Born charges. A mode's diffusivity sums its couplings to the others by the heat flux, and we gave that sum's delta function a Gaussian's standard deviation of 1.4 meV, which is four spacings of the lower half of the modes. The modes have Bose–Einstein statistics, and the structure is frozen at every temperature. Anharmonicity, the long free paths of sound waves, any electrons' heat and a film's interfaces are left out.", "known_error": "It usually reads low, and it failed its check on films. For about 55 bulk oxide glasses at room temperature, it gave a median 0.8 of the measured value, and 0.65 to 1.1 for eight in ten. About a quarter of those were measured as diffusivities, which we multiplied by our own heat capacities. For 19 oxide and nitride films the median was 0.8 too, but that range was 0.5 to 1.6, and it predicted the changes between one laboratory's films no better than assuming none. In–Zn and In–Ga–Zn oxides read 0.45 to 0.75, and no oxide of Hf or Zr could be checked. Other temperatures are nearly unchecked, and the cold values can be much lower still, as Si₃N₄'s was at 100 K.", "at_300_k_w_per_m_k": 0.977, "along_x_y_and_z_at_300_k_w_per_m_k": [0.914, 1.07, 0.943], "by_temperature_w_per_m_k": {"100 K": 0.494, "150 K": 0.687, "200 K": 0.818, "250 K": 0.91, "300 K": 0.977, "400 K": 1.07, "500 K": 1.12, "600 K": 1.15}}, "dielectric_response": {"method": "Perturbation theory in r²SCAN+rVV10 by our DFT code, on a shifted 2×2×2 mesh, with the ions' part from the harmonic modes at Γ. One soft mode can dominate that part in a cell.", "known_error": "These weren't themselves checked against measurements. In 356 oxide cells both constants were a median 2% above those of a method in VASP, whose static constant erred by about 25% against measured oxides. That one was 1.6 to 1.8 times too high for five of nine films with much La or Zr, and only 0.4 to 0.6 of the four highest measured constants, those of Nb₂O₅, SrTa₂O₆, LaLuO₃ and a bismuth borate.", "electronic_dielectric_constant": 2.38, "static_dielectric_constant": 6.1, "mean_born_charges_e": {"Mg": 2.03, "O": -1.64, "Si": 3.07}}, "run_times": ["r²SCAN+rVV10 relaxation, perturbation theory with a field and Allen–Feldman sums in our DFT code (101 atoms): 399 s on 16 vCPUs (AMD EPYC)."]}